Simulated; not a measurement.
{"step": "Al(N(CH3)2)2(Cp)* → Al(N(CH3)2)2* + (Cp)*", "abbreviations": {"Cp": "cyclopentadienyl, C5H5"}, "face": "NiAl(100)", "about": "Part of a network of reactions for the thermal atomic layer deposition of NiAl on itself. The slab was cut from the crystal at rev-vdW-DF2's lattice (a = 2.881 Å), and is 8.6 Å thick, with its lowest 57% of atoms held and Al outermost. In rev-vdW-DF2 its surface energy is 26% above that of the lowest face that was tried, (110), at chemical potentials midway between those of the film's equilibria with its two neighbouring solids. In rev-vdW-DF2's tests of this slab with Cl, CO and an adatom, a finer k-mesh than the energies' moved an energy of adsorption by up to 0.02 eV (1.4%), a wider cell (where the site was the same) by 0.007 eV (0.4%), and more held layers by 0.03 eV (1.9%), where the percentages are of those energies' mean size.", "method": "Plane-wave PAW DFT in our DFT code. rev-vdW-DF2 made the structures and vibrations, from starts that learned potentials proposed, and r²SCAN+rVV10, optB88-vdW and RPBE are single points on those structures. optB88-vdW is close kin to rev-vdW-DF2, so their agreement shows little, and RPBE has no dispersion, so it binds large fragments too weakly. A star marks what is adsorbed. Each fragment is alone in its cell on a clean face, where a film that grows is crowded and rough. Energies are electronic, with no zero-point energy unless they say so. The slab is Al72Ni54, with its lowest 72 atoms held, in a cell of 1.49 nm² by 27.5 Å, with a dipole correction. Its k-mesh is 2×2 shifted for structures and 3×3 shifted for energies, which are extrapolated from a Gaussian smearing of 0.2 eV. Each energy had a search for lower electronic states. rev-vdW-DF2's also tested for a magnet, and the other methods have spin only where it found one. Wavenumbers are with the slab held still, so by the reduced mass the stretch of a bond to one of its atoms is too low, by up to about half where that atom is much the lighter. Reactants and products are each at their lowest found, and apart, from runs that aren't among those timed here. Free molecules and solids were relaxed in rev-vdW-DF2 too, in cells and meshes of their own, and each method has one cutoff for them and the slab. Atoms count as bonded within 1.22 times the sum of their covalent radii plus 0.1 Å, and hollows of different stacking aren't told apart.", "search": "The learned potential PET-MAD began 64 scans, and refined the lowest, which it also tried at 24 other places. Another learned potential climbed from 32 copies of the lowest tops. DFT tried 1 of the lowest paths, and a lower one may exist. Moves between sites and conformers are taken to be faster than the step. One calculator jumped between all these structures, which is the likely cause of any warning on its trajectory's energy.", "known_errors": ["Against 15 barriers of small molecules on Ru, Rh, Ir and NiAl, derived from measurements (three are those of functionals that match molecular beams, one of them RPBE), the mean absolute error was 0.41 eV (46% of the mean size) in rev-vdW-DF2, 0.50 (55%) in r²SCAN+rVV10, 0.35 (39%) in optB88-vdW and 0.16 (18%) in RPBE. On average rev-vdW-DF2 put the 7 from the gas 0.56 eV (77%) too low, the 5 splittings on the surface 0.29 eV (31%) too low and the 3 recombinations 0.28 eV (22%) too high. In rev-vdW-DF2, 29 differences between them of over 0.2 eV (0.87 on average) were 58% off, and 86% had the right sign. So rev-vdW-DF2 missed our pass mark (0.2 eV and 25%, with differences under 50% off and 85% right in sign). RPBE met it. Trends between faces are barely tested. No measured case had a halogen, a precursor or a large ligand, or was on Mo or a silicide.", "In all 26 whole reactions that were checked against tabulated enthalpies (of metal halides, carbonyls and RuO₄), all four methods put the way from the gaseous precursor to the film too far uphill, by a mean 1.6 to 1.9 eV a molecule (47% to 57% of the mean size). Their spread doesn't show this error, and how it's shared among the steps is unknown.", "A random 162 steps were searched again on PET-MAD alone, about three times as hard and from another seed. In rev-vdW-DF2 its top was over 0.1 eV lower (about 14% of a typical barrier) in 24, and that much higher in 11. Only 10 of the lower ones were converged saddles that lead to the products, and those were at most 0.5 eV lower.", "As a test of the program alone, VASP made r²SCAN+rVV10 single points on the same structures for 1099 steps of smaller fragments without spin. Its barriers differed from our DFT code's by a mean 0.004 eV (0.6% of their mean size), and by at most 0.03."], "outcome": "The top is a saddle that was converged on DFT's forces, with a negative curvature along its mode. DFT relaxations from its two sides gave the structures before and after it. Those could stop at 0.05 eV/Å, so either may be a shelf and no true minimum.", "top_above_the_reactants_eV": {"rev-vdW-DF2": 1.1, "r²SCAN+rVV10": 1.2, "optB88-vdW": 1.11, "RPBE": 0.69, "range": "0.51 eV, 50% of their mean size (0.10 eV without RPBE)"}, "top_above_the_free_molecule_eV": {"rev-vdW-DF2": -3.21, "r²SCAN+rVV10": -3.36, "optB88-vdW": -3.29, "RPBE": -1.27, "range": "2.09 eV, 75% of their mean size (0.15 eV without RPBE)", "signs": "agree"}, "reaction_energy_eV": {"rev-vdW-DF2": -0.37, "r²SCAN+rVV10": -0.4, "optB88-vdW": -0.3, "RPBE": -0.73, "range": "0.43 eV, 96% of their mean size (0.10 eV without RPBE)", "signs": "agree"}, "rates": {"about": "By transition-state theory, at kT/h over the highest in free energy of the top and the two sides, with no tunnelling, diffusion or count of equivalent paths. Where two fragments meet, a constant is per site, and is to be multiplied by both coverages. The adsorbate's atoms vibrate harmonically on a rigid slab, with imaginary modes and those under 50 cm⁻¹ raised to that, which understates the entropy of what is loosely bound.", "°C": [200, 300, 400], "forward": {"rev-vdW-DF2_zero_point_change_to_the_top_eV": -0.12, "rev-vdW-DF2_prefactor_over_the_top_at_300_°C_per_s": "1.1e+15", "log10_rate_constant_per_s": {"rev-vdW-DF2": [4.4, 6.4, 7.8], "r²SCAN+rVV10": [3.4, 5.6, 7.1], "optB88-vdW": [4.3, 6.3, 7.7], "RPBE": [8.8, 10.0, 10.9], "range": [5.4, 4.4, 3.8], "range_without_RPBE": [1.0, 0.8, 0.7]}}, "backward": {"rev-vdW-DF2_zero_point_change_to_the_top_eV": -0.1, "rev-vdW-DF2_prefactor_over_the_top_at_300_°C_per_s": "5.9e+13", "log10_rate_constant_per_s": {"rev-vdW-DF2": [-0.9, 1.7, 3.6], "r²SCAN+rVV10": [-2.2, 0.6, 2.6], "optB88-vdW": [-0.3, 2.2, 4.0], "RPBE": [-0.3, 2.2, 4.0], "range": [1.9, 1.6, 1.4], "range_without_RPBE": [1.9, 1.6, 1.4]}}, "from_the_gas": {"about": "Of an ideal gas that is trapped at every collision, and then either leaves or takes this step, on 15 sites a nm².", "collisions_per_site_and_s_at_10_Pa": [6000.0, 5500.0, 5000.0], "log10_chance_per_collision": {"rev-vdW-DF2": [0.0, 0.0, 0.0], "r²SCAN+rVV10": [0.0, 0.0, 0.0], "optB88-vdW": [0.0, 0.0, 0.0], "RPBE": [0.0, 0.0, 0.0], "range": [0.0, 0.0, 0.0], "range_without_RPBE": [0.0, 0.0, 0.0]}}}, "in_rev-vdW-DF2": {"apart": {"Al(N(CH3)2)2(Cp)*": "Al to 4 Al and 1 Ni; N to 1 Al (×2); C to 1 Al (×4)", "Al(N(CH3)2)2*": "Al to 4 Al and 1 Ni; N to 1 Al (×2)", "(Cp)*": "C to 1 Al (×5)"}, "along_the_path": {"before": {"eV_against_the_top_on_the_structures_mesh": -0.61, "parting_Al1–C28_Å": 2.01, "bonded": "Al to 2 Al; N to 1 Al; C to 1 Al (×4)"}, "top": {"eV_against_the_top_on_the_structures_mesh": 0.0, "parting_Al1–C28_Å": 2.49, "bonded": "Al to 2 Al; N to 1 Al; C to 1 Al (×4)"}, "after": {"eV_against_the_top_on_the_structures_mesh": -0.82, "parting_Al1–C28_Å": 4.98, "bonded": "Al to 4 Al; N to 1 Al; C to 1 Al (×5)"}}, "at_the_top": {"bonds_to_the_slab_Å": {"Al1–Al(s)": [2.53, 2.99], "N6–Al(s)": [2.05], "C20–Al(s)": [2.16], "C22–Al(s)": [2.02], "C24–Al(s)": [2.03], "C26–Al(s)": [2.15]}, "own_bonds_Å": {"Al1–N6": 1.98, "C2–N6": 1.48, "N6–C7": 1.49, "Al1–N15": 1.81, "C11–N15": 1.45, "N15–C16": 1.45, "C20–C22": 1.55, "C22–C24": 1.57, "C24–C26": 1.55, "Al1–C28": 2.49, "C20–C28": 1.45, "C26–C28": 1.45}, "bader_charge_e": -2.97, "bader_charges_e": {"Al1": 1.21, "C2": 0.29, "N6": -1.49, "C7": 0.26, "C11": 0.35, "N15": -1.4, "C16": 0.36, "C20": -0.48, "C22": -0.59, "C24": -0.59, "C26": -0.48, "C28": -0.29}, "work_function_eV": {"clean": 4.24, "with_it": 3.72}, "largest_move_of_a_slab_atom_Å": 0.15, "wavenumbers_cm-1": "328i 50 55 65 95 110 120 155 173 177 189 201 206 219 234 244 254 263 274 279 286 350 365 392 445 477 497 531 588 620 651 726 772 816 855 877 885 935 953 967 969 1000 1006 1010 1053 1068 1077 1083 1121 1123 1128 1157 1178 1187 1195 1252 1278 1279 1378 1392 1406 1414 1416 1418 1422 1428 1433 1445 1451 1468 2838 2846 2858 2869 2874 2878 2890 2912 2935 2940 2944 2957 2968 2975 3004 3016 3053", "structure_Å": "Al1 0.00 0.00 2.33; C2 2.06 -2.15 2.84; H3 3.12 -2.43 2.70; H4 1.88 -2.08 3.93; H5 1.45 -2.95 2.42; N6 1.79 -0.85 2.17; C7 2.74 0.13 2.74; H8 2.66 0.16 3.84; H9 3.78 -0.14 2.48; H10 2.53 1.15 2.37; C11 -1.05 1.97 4.09; H12 -0.49 2.74 4.65; H13 -2.01 1.80 4.64; H14 -1.30 2.39 3.10; N15 -0.29 0.74 3.95; C16 0.07 0.18 5.24; H17 -0.83 -0.07 5.85; H18 0.68 0.88 5.84; H19 0.65 -0.75 5.12; C20 -2.71 -1.72 2.05; H21 -3.22 -0.91 2.58; C22 -3.48 -3.05 1.85; H23 -4.19 -3.20 2.68; C24 -2.37 -4.17 1.85; H25 -2.53 -4.86 2.70; C26 -1.04 -3.41 2.05; H27 -0.27 -3.95 2.61; C28 -1.37 -2.07 2.50; H29 -0.94 -1.66 3.43; Al(s) 1.77 -1.00 0.13; Al(s) -0.32 1.06 0.05; Al(s) -2.35 -1.03 0.04; Al(s) -4.37 -3.06 0.04; Al(s) -2.34 -5.11 0.06; Al(s) -0.31 -3.11 0.05"}}, "notes": ["Whatever has over nine atoms other than H is in a wider cell than the rest. Each energy is taken against its own cell's clean slab.", "No barrier was sought between the gas and its adsorbed state."], "doubts": ["Some of these results are doubtful; see the notes after them."], "notes_on_the_results": {"doubts": ["Al(N(CH3)2)2(Cp)* has a ring that lies on the slab, and holds its Al by only one carbon, so it's well on the way to splitting."]}, "run_times": ["a search for a fragment's poses with the learned potential PET-MAD (155 atoms): 2,073 s on 16 vCPUs (AMD EPYC).", "a search for a step's saddles with the learned potential PET-MAD (155 atoms): 4,652 s on 16 vCPUs (Intel Xeon).", "rev-vdW-DF2 search for a saddle and its ends in our DFT code, with the learned potential PET-MAD choosing the steps (155 atoms): 1,080 s on 16 vCPUs (AMD EPYC).", "rev-vdW-DF2 relaxation of a slab in our DFT code (126 atoms): 69 s on 16 vCPUs (Intel Xeon).", "rev-vdW-DF2 single point on a slab in our DFT code, with a search for lower electronic states, 3 runs (126 to 155 atoms): 41 to 900 s each on 16 vCPUs (AMD EPYC, Intel Xeon).", "r²SCAN+rVV10 single point on a slab in our DFT code, with a search for lower electronic states, 2 runs (126 to 155 atoms): 311 to 392 s each on 16 vCPUs (AMD EPYC, Intel Xeon).", "optB88-vdW single point on a slab in our DFT code, with a search for lower electronic states, 2 runs (126 to 155 atoms): 131 to 259 s each on 16 vCPUs (AMD EPYC, Intel Xeon).", "RPBE single point on a slab in our DFT code, with a search for lower electronic states, 2 runs (126 to 155 atoms): 81 to 196 s each on 16 vCPUs (Intel Xeon).", "searches for saddles and their ends with a learned potential, and not DFT (155 atoms): 23 s on one shared H100.", "rev-vdW-DF2 force constants of an adsorbate by finite differences in our DFT code, 5 runs (155 atoms): 950 to 3,987 s each on 16 vCPUs (AMD EPYC, Intel Xeon)."]}